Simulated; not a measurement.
{"formula": "Al2SeSCl2", "space_group": "Cm", "property": "refractive index and optical absorption", "method": {"name": "r²SCAN+rVV10 by independent particles, moved to HSE06's gap, without excitons, local fields, phonons or spin–orbit coupling", "program": "dft", "known_error": "In our tests on 54 crystals with direct gaps over 1.2 eV, it missed the refractive index measured below the gap by 3% on average, while Abbe numbers were about a quarter too high, and absorption near the edge was often only half the measured."}, "notes": ["Local fields would lower the index and the absorption most for light polarised perpendicular to its chains.", "The remaining notes are on the crystal's structure and ground state.", "The gap in r²SCAN+rVV10 is typically 20 to 30% too narrow, by our tests."], "values": {"refractive_index_at_long_wavelengths": 1.95, "electronic_permittivity": 3.79, "refractive_index_at_589_nm": 1.99, "refractive_index_at_589_nm_by_polarisation": {"nearly perpendicular to the ab plane": 1.96, "at 8° from a": 1.99, "along b": 2.04}, "birefringence_at_long_wavelengths": 0.067, "birefringence_at_589_nm": 0.079, "abbe_number": 29, "onset_of_direct_absorption_at_1_per_μm_eV": 4.81, "onset_above_band_gap_eV": 0.28, "onset_of_direct_absorption_at_10_per_μm_eV": 5.68, "direct_absorption_at_589_nm_per_μm": 0, "efficiency_of_an_ideal_solar_cell_0.5_μm_thick_by_direct_absorption_percent": 0.0}, "structure": {"cell": {"a": 13.915, "b": 3.715, "c": 6.551, "beta": 118.12}, "sites": [["Al", "2a", 0, 0, 0], ["Al", "2a", 0.3496, 0, 0.0971], ["Se", "2a", 0.5479, 0, 0.2621], ["S", "2a", 0.8125, 0, 0.8636], ["Cl", "2a", 0.0544, 0, 0.7504], ["Cl", "2a", 0.2914, 0, 0.3402]], "relaxed_in": "r²SCAN+rVV10", "starting_structure": "a calculated one from the Open Quantum Materials Database"}, "ground_state": {"method": "r²SCAN+rVV10", "program": "dft", "energy_above_hull_meV_per_atom": 18, "magnetic_order": "none"}, "notes_on_the_results": {"notes": ["Every transition is moved up by 0.52 eV, which makes the least direct gap 4.61 eV, as in HSE06. The band gap in HSE06 is 4.53 eV, and without phonons nothing is absorbed between the two.", "The transition across r²SCAN+rVV10's least direct gap, at Γ, is weak: its Kane energy 2|p|²/m is 0.21 eV, as a mean over polarisations. The first transition at that point whose mean Kane energy is 1 eV or more lies 0.64 eV higher.", "Some polarisation reaches 1 per μm at 4.78 eV, and at 5.21 eV all of them do, a spread of 0.43 eV. The first polarisation lies along b and the last at 22° from c, 90° apart.", "Up to 12 eV, the mean ε₂, smoothed by 0.1 eV, has a peak of 8.0 at 8.8 eV.", "The onsets share the error of HSE06's gap. In our tests on crystals other than halides to which it gave 4 to 6 eV, HSE06 missed 14 measured band gaps by 0.4 eV on average, nearly always too narrow, and 28 edges of absorption by as much, either way."]}, "run_times": {"this_property": ["HSE06 single point with band energies (6 atoms, 45 k-points, bands at 5 k-points): 19 s on 16 vCPUs (Intel Xeon).", "r²SCAN+rVV10 single point with independent-particle optics (6 atoms, 120 k-points, 60-point k-mesh for the optics, 49 bands, k·p interpolation between the k-points): 42 s on 4 vCPUs (Intel Xeon).", "r²SCAN+rVV10 single point with independent-particle optics (6 atoms, 120 k-points, 1 k-point for the optics, 15 empty bands): 34 s on 4 vCPUs (Intel Xeon).", "Together these used 10 vCPU-minutes."]}}